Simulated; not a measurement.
{"formula": "Hf3Mn2Au", "space_group": "P4/mmm", "property": "magnetic moments under pressure", "method": {"name": "r²SCAN, from cells of slightly less and more volume with the shape and atoms relaxed, at 0 K", "program": "dft", "known_error": "In our tests of r²SCAN on three strongly magnetic metals, the net moment's fall with pressure was within 12% of the measured one in two of them, but three times too small in YFe₂, and in 29 crystals whose d ln m/d ln V was 1 or more, another meta-GGA found no magnetic order in half, and typically differed by a factor of two in the rest."}, "notes": ["r²SCAN can give V, Cr or Mn moments that are too large, or that the real metal lacks, and may then make it far too soft. In one test, on ten metals in which a third or more of the atoms were of those elements and had at least 1 μB, three bulk moduli were 24 to 43% below the measured ones, and the rest within 18%.", "The values leave out spin–orbit coupling.", "The remaining notes are on the crystal's structure and ground state.", "r²SCAN can give a metal moments that are too large, or that the real one lacks, and can choose the wrong order.", "r²SCAN's large moments on Mn made several metals' volumes over 5% too large in our tests."], "caution": "Some of these results are doubtful; see the notes after them.", "values": {"log_moment_slope_with_log_volume": 1.82, "hydrostatic_bulk_modulus_GPa": 87.8}, "structure": {"cell": {"a": 3.243, "c": 10.38}, "sites": [["Hf", "1a", 0, 0, 0], ["Hf", "2g", 0, 0, 0.3214], ["Mn", "2h", 0.5, 0.5, 0.1621], ["Au", "1d", 0.5, 0.5, 0.5]], "relaxed_in": "r²SCAN", "starting_structure": "a calculated one from the Alexandria database"}, "ground_state": {"method": "r²SCAN", "program": "dft", "energy_above_hull_meV_per_atom": 130, "magnetic_order": "antiferromagnetic"}, "notes_on_the_results": {"notes": ["With 2% less and more volume (steps of 0.02 in ln V), and the shape and atoms relaxed, in the same magnetic order, the pressure changes by +1.80 and −1.71 GPa, which is a bulk modulus of 87.8 GPa. Each 1% of volume changes a by 0.22% and c by 0.56%.", "The integral of the spin density's size, which is 1.47 μB per atom, changes by −3.84% when squeezed and by +3.45% when stretched, so d ln m/d ln V is 1.82.", "Its elastic constants didn't settle whether the structure is mechanically stable, and these results are for it with its symmetry kept."]}, "run_times": {"this_property": ["r²SCAN relaxation in a fixed cell, 7 runs (12 atoms, 484 k-points, spin-polarised): from 74 s to 2.2 min (both of those: 4 steps) on 16 vCPUs, summing to 11 min."]}}